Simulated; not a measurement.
{"formula": "Ca2AgGa3", "space_group": "Cm", "property": "optical response and colour of a metal", "method": {"name": "r²SCAN", "program": "our DFT code", "known_error": "In our tests on 21 metals, its reflectance near 633 nm missed the measured one by 4 percentage points in the median, but by 19 to 28 in copper, TiN and AuAl₂, and in an earlier test by 38 in VN."}, "notes": ["The spectrum is that of independent particles, without local fields or spin–orbit coupling. The free electrons' damping isn't calculated, but taken as 0.1 eV. The transitions between bands are smeared by 0.1 eV, and their lifetimes, which would smooth peaks and dips, are left out.", "A reflectance is a flat surface's at normal incidence, and the colour is that of its mirror reflection in daylight. They and ε are means over polarisations. The film is free-standing and has that mean ε, and the sunlight is AM1.5G. The sphere is far smaller than the wavelength, and a value for a range is a mean over photon energy.", "The lowest plasmon is taken as the first energy at which ε₁ rises through zero with an ε₂ under 2, or under 5 if that zero is sharp. The strongest peak of energy loss can lie far higher. Over 8 eV ε₁ often grazes zero, so the plasmon can be many eV wide, and another zero could have counted. Its energy hasn't been tested against measurement."], "structure": {"cell": {"a": 10.704, "b": 4.453, "c": 7.309, "beta": 132.42}, "sites": [["Ca", "2a", 0, 0, 0], ["Ca", "2a", 0.0876, 0, 0.5919], ["Ag", "2a", 0.381, 0, 0.5842], ["Ga", "2a", 0.3844, 0, 0.1866], ["Ga", "2a", 0.7048, 0, 0.4001], ["Ga", "2a", 0.7108, 0, 0.0249]], "relaxed_in": "r²SCAN", "starting_structure": "a calculated one from the Alexandria database"}, "values": {"unscreened_plasma_energy_of_free_electrons_eV": 4.03, "least_unscreened_plasma_energy_over_polarisations_eV": 3.28, "polarisation_of_plasmon_and_onset": "in the direction in which the crystal conducts best", "lowest_plasmon_eV": 12.61, "interband_onset_eV": null, "reflectance_percent": {"450 nm": 59, "550 nm": 58, "633 nm": 56, "650 nm": 57}, "permittivity_at_633_nm": {"ε1": -0.4, "ε2": 23}, "interband_ε2": {"0.5 eV": 24, "0.75 eV": 28, "1 eV": 28, "1.25 eV": 21, "1.5 eV": 25, "2 eV": 23, "3 eV": 12, "5 eV": 4.8}, "plasmonic_quality_−ε1/ε2_at_633_nm": 0.02, "colour_CIELAB": {"L*": 81, "a*": -2, "b*": -1, "C*": 2}, "sunlight_absorbed_by_an_opaque_piece_percent": 42, "daylight_through_a_10_nm_film_percent": 20, "width_of_hyperbolic_range_eV": 0.0, "absorption_of_a_small_sphere_in_water_um2_per_um3": {"400 to 700 nm": 15, "700 to 1350 nm": 5.0}, "mean_interband_ε2_from_800_to_2500_nm": 25}, "ground_state": {"method": "r²SCAN", "program": "our DFT code", "energy_above_hull_meV_per_atom": 10, "magnetic_order": "none"}, "repeats": [{"of": "a metal's optical spectrum", "report": ["Where the record gives no value, any figure that this repeat has for it isn't a value either.", "Optical spectrum by independent particles, in VASP with r²SCAN, on the structure that r²SCAN relaxed in our DFT code, without local fields or spin–orbit coupling. It takes from our DFT code what the highest bands add to ε₁. The free electrons' damping isn't calculated, but taken as 0.1 eV. VASP smears the transitions by 0.25 eV, against 0.1 in our DFT code, so more of the lowest ones' absorption can show at 0.5 eV. VASP's usual k-meshes left some of the spectrum's values unsettled, so they are all from a denser run.", "The free electrons' plasma energy is 4.02 eV (4.6 along b, 4.1 at 24° from a and 3.3 at 18° from c). The plasmon is given for light polarised in the direction in which the crystal conducts best. That polarisation's ε₁ first rises through zero at 1.37 eV, but with an ε₂ of 23 that is too damped to count as a plasmon. The lowest zero that is sharp, or has little loss, is the plasmon at 12.52 eV.", "The transitions between bands give a mean ε₂ of 25 at 0.5 eV, 26 at 1 eV, 22 at 2 eV, 12 at 3 eV and 4.9 at 5 eV. Up to 8 eV, it has a peak of 27 at 0.8 eV. For light polarised in the direction in which the crystal conducts best, their ε₂ is already over 1 at 0.3 eV, the lowest energy that is looked at, so no onset is given. A clear window, in which it stays under 1 just above the plasmon, is looked for only where the plasmon lies under 5 eV.", "At 633 nm (1.96 eV) the mean ε is 0.70 + 23i, which carries no surface plasmon at this wavelength, so that the quality −ε₁/ε₂ counts as 0, and a flat surface reflects 55%, as a mean over polarisations. By axis, ε is −2.8 + 24i at 11° from a, 0.15 + 20i along b and 4.7 + 24i at 54° from c. With the polarisation, the reflectance runs from 54 to 58%, a contrast of 4 points.", "It reflects 59% at 450 nm, 57% at 550 nm and 55% at 650 nm. In daylight that is a lightness L* of 80, with a* = −2 (red is positive and green negative) and b* = −1 (yellow is positive and blue negative), for a chroma of 2.", "An opaque piece absorbs 43% of sunlight (AM1.5G), and a free film 10 nm thick, with its ε averaged over directions, would pass 20% of daylight.", "A sphere of it in water, far smaller than the wavelength, has a cross-section for absorption, in μm² for each μm³, of 15 from 400 to 700 nm and 5.1 from 700 to 1350 nm, as means over photon energy. It has no strong, clear peak between 0.5 and 5 eV, but rises to 106 by 5 eV. The sphere's plasmon needs ε₁ near −3.5 and a small ε₂.", "From 800 to 2500 nm the transitions between bands give a mean ε₂ of 26. Within that range their ε₂ is 25 at 0.5 eV, 27 at 0.75 eV, 26 at 1 eV, 24 at 1.25 eV and 25 at 1.5 eV.", "From 1.53 eV to 2.35 eV, ε₁ is negative for one polarisation and positive for another, and that is the widest of several such stretches. But to count as hyperbolic it has to be larger in size than ε₂ in both, and no such range is 0.05 eV wide. Within that stretch it comes nearest at 2.09 eV, where ε is −4.0 + 25i at 19° from c and 3.5 + 22i at 61° from a.", "These values are from the mean of the spectra on several k-meshes, whose plasma energies are 4.0, 4.0 and 4.0 eV."]}], "notes_on_the_results": {"notes": ["The free electrons' plasma energy is 4.03 eV (4.6 along b, 4.1 at 20° from a and 3.3 at 22° from c). The plasmon is given for light polarised in the direction in which the crystal conducts best. That polarisation's ε₁ first rises through zero at 1.39 eV, but with an ε₂ of 20 that is too damped to count as a plasmon. The lowest zero that is sharp, or has little loss, is the plasmon at 12.61 eV.", "Up to 8 eV, the mean ε₂ of the transitions between bands has local peaks of 28 at 0.8 eV and 27 at 1.6 eV. For light polarised in the direction in which the crystal conducts best, the ε₂ of the transitions between bands is already over 1 at 0.3 eV, the lowest energy that is looked at, so no onset is given. A clear window, in which it stays under 1 just above the plasmon, is looked for only where the plasmon lies under 5 eV.", "At 633 nm, by axis, ε is −4.5 + 25i at 17° from a, −0.92 + 21i along b and 4.2 + 24i at 59° from c. Depending on the polarisation, the reflectance runs from 53 to 60%, a contrast of 7 points.", "The absorption of a small sphere of it in water has no strong, clear peak between 0.5 and 5 eV, but rises to 107 μm² per μm³ by 5 eV. The sphere's plasmon needs ε₁ near −3.5 and a small ε₂.", "From 0.53 eV to 1.39 eV, ε₁ is negative for one polarisation and positive for another, and that is the widest of several such stretches. But to count as hyperbolic it has to be larger in size than ε₂ in both, and no such range is 0.05 eV wide. Within that stretch it comes nearest at 0.63 eV, where ε is −18 + 35i along b and 8.3 + 30i at 12° from c."]}, "run_times": {"this_property": ["Our DFT code, r²SCAN single point with independent-particle optics (6 atoms, 480 k-points, 47 empty bands): 31 min on 4 vCPUs (AMD EPYC)."]}}